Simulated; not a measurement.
{"formula": "AcMoO3", "space_group": "Imma", "property": "orbital make-up of the electronic states", "method": {"name": "r²SCAN+U (U = 2.7 eV on Mo), with Löwdin's projections of the states", "program": "our DFT code", "known_error": "In our tests on eleven compounds of Cr to Ni, VASP's U, which acts on other orbitals than our DFT code's, gave the d states 1 to 9 points more of the valence edge, in one made the lowest empty state another band's, and moved the d states' centre up by up to 0.4 eV and the anion's p down by up to 0.6 in the five where those were compared, while another choice of orbitals often changes a share by 10 to 60% of itself."}, "notes": ["Our DFT code projects the states on free atoms' orbitals, made orthogonal by Löwdin's method, and our own script averages over energy, so counts and shares are approximate.", "A shell's centre is the mean energy of the middle 80% of its filled states, over all its element's atoms, and its marks are the means around their 10% and 90% points. Its count includes its share of the bonds, so a formally empty shell has one too.", "What a shell has below the lowest energy that is counted, as in the 2s bands of N, O and F, is left out, so its count can be short.", "Energies are from the valence-band top, and states are counted down to −12 eV. A shell may have gaps between its marks, so its centre is a mean and needn't be a level. Weight in a distant band can pull a mark far out, and the centre too.", "The U lowers the filled states of the shell that it acts on and raises the empty ones, so these figures depend on its size.", "The shares of the highest filled and the lowest empty state are means over any states that are degenerate with them. Those within 0.3 eV can differ, since a flatter band nearby can outweigh that state.", "The rest of the states lies in shells that aren't named, such as most elements' outer s, or in no orbital, as between the atoms. Most metals' empty p shells aren't projected on, so their neighbours' counts and shares take in part of that weight.", "The d shell of Ac is wide enough to take in part of the neighbours' states, so its weight in the filled states can be too high.", "The f shell of Ac is empty in the free atom, so its count is mixed in from other states, and its weight in the filled states depends much on the projection.", "The values leave out spin–orbit coupling.", "The remaining notes are on the crystal's structure and ground state.", "The gap in r²SCAN+U may be too narrow, but a U on Mo or W can also open a gap in a crystal that is really a metal.", "r²SCAN+U can choose the wrong magnetic order, or give one to a crystal that really has none."], "structure": {"cell": {"a": 5.772, "b": 8.23, "c": 5.904}, "sites": [["Ac", "4e", 0, 0.25, 0.4894], ["Mo", "4a", 0, 0, 0], ["O", "4e", 0, 0.25, 0.9109], ["O", "8g", 0.25, 0.0524, 0.25]], "relaxed_in": "r²SCAN+U (U = 2.7 eV on Mo)", "starting_structure": "a calculated one from the Alexandria database"}, "values": {"filled_shells": {"Ac 6d": {"electrons_per_atom": 1.1, "centre_eV": -4.15, "lower_mark_eV": -5.7, "upper_mark_eV": -1.7}, "Ac 5f": {"electrons_per_atom": 0.4, "centre_eV": -3.65, "lower_mark_eV": -5.5, "upper_mark_eV": -1.5}, "Mo 4d": {"electrons_per_atom": 4.1, "centre_eV": -2.81, "lower_mark_eV": -5.7, "upper_mark_eV": -0.1}, "O 2p": {"electrons_per_atom": 4.8, "centre_eV": -3.77, "lower_mark_eV": -5.5, "upper_mark_eV": -1.8}}, "shares_within_0.3_eV_of_the_valence_band_top_percent": {"Mo 4d": 57, "O 2p": 37, "Ac 6d": 3, "Ac 5f": 1, "the rest": 2}, "shares_within_0.3_eV_of_the_conduction_band_bottom_percent": {"Ac 6d": 65, "O 2p": 9, "Mo 4d": 7, "Ac 5f": 2, "the rest": 18}, "shares_of_the_highest_filled_state_percent": {"Mo 4d": 57, "O 2p": 38, "Ac 6d": 2, "Ac 5f": 1, "the rest": 1}, "shares_of_the_lowest_empty_state_percent": {"Ac 6d": 64, "O 2p": 8, "Mo 4d": 3, "the rest": 24}}, "ground_state": {"method": "r²SCAN+U", "program": "our DFT code", "energy_above_hull_meV_per_atom": 9, "magnetic_order": "antiferromagnetic"}, "notes_on_the_results": {"notes": ["The remaining notes are on the crystal's structure and ground state.", "The crystal lies 9 meV per atom above another structure of this formula, one built by analogy in space group Pnma."]}, "run_times": {"this_property": ["Our DFT code, r²SCAN+U single point with density of states (10 atoms, 6×6×6 k-mesh, 14×14×14 k-mesh for the density of states, spin-polarised): 1.8 min on 16 vCPUs (Intel Xeon)."]}}